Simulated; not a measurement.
{"formula": "Mo3Se2S4", "space_group": "P3m1", "property": "orbital make-up of the electronic states", "method": {"name": "r²SCAN+rVV10, with Löwdin's projections of the states", "program": "our DFT code", "known_error": "In our tests on 61 crystals, our DFT code and VASP agreed within 0.05 eV on a centre and 1 point on a share nine times in ten, but another choice of orbitals often changes a share by 10 to 60% of itself, and typically moves a centre by 0.1 eV, or by 0.3 for an early metal's d and 0.7 for a metal's p."}, "notes": ["Our DFT code projects the states on free atoms' orbitals, made orthogonal by Löwdin's method, and our own script averages over energy, so counts and shares are approximate.", "A shell's centre is the mean energy of the middle 80% of its filled states, over all its element's atoms, and its marks are the means around their 10% and 90% points. Its count includes its share of the bonds, so a formally empty shell has one too.", "Energies are from the valence-band top, and states are counted down to −17 eV. A shell may have gaps between its marks, so its centre is a mean and needn't be a level. Weight in a distant band can pull a mark far out, and the centre too.", "The shares of the highest filled and the lowest empty state are means over any states that are degenerate with them. Those within 0.3 eV can differ, since a flatter band nearby can outweigh that state.", "The rest of the states lies in shells that aren't named, such as most elements' outer s, or in no orbital, as between the atoms. Most metals' empty p shells aren't projected on, so their neighbours' counts and shares take in part of that weight.", "These states are calculated without spin–orbit coupling, which would split Se 4p."], "caution": "The crystal's structure or ground state is in some doubt; see the notes after the results.", "values": {"filled_shells": {"Mo 4d": {"electrons_per_atom": 5.2, "centre_eV": -3.38, "lower_mark_eV": null, "upper_mark_eV": -1.0}, "Se 4p": {"electrons_per_atom": 4.2, "centre_eV": -3.27, "lower_mark_eV": -5.6, "upper_mark_eV": -1.0}, "S 3p": {"electrons_per_atom": 4.3, "centre_eV": -3.94, "lower_mark_eV": -6.2, "upper_mark_eV": -1.9}}, "shares_within_0.3_eV_of_the_valence_band_top_percent": {"Mo 4d": 70, "Se 4p": 18, "S 3p": 8, "the rest": 4}, "shares_within_0.3_eV_of_the_conduction_band_bottom_percent": {"Mo 4d": 77, "S 3p": 16, "Se 4p": 1, "the rest": 6}, "shares_of_the_highest_filled_state_percent": {"Mo 4d": 59, "S 3p": 26, "Se 4p": 8, "the rest": 6}, "shares_of_the_lowest_empty_state_percent": {"Mo 4d": 81, "S 3p": 12, "the rest": 7}}, "structure": {"cell": {"a": 3.214, "c": 19.581}, "sites": [["Mo", "1a", 0, 0, 0], ["Mo", "1a", 0, 0, 0.3572], ["Mo", "1b", "1/3", "2/3", 0.673], ["Se", "1b", "1/3", "2/3", 0.0863], ["Se", "1b", "1/3", "2/3", 0.9137], ["S", "1a", 0, 0, 0.5942], ["S", "1a", 0, 0, 0.7518], ["S", "1b", "1/3", "2/3", 0.2785], ["S", "1b", "1/3", "2/3", 0.436]], "relaxed_in": "r²SCAN+rVV10", "starting_structure": "a calculated one from the Alexandria database"}, "ground_state": {"method": "r²SCAN+rVV10", "program": "our DFT code", "energy_above_hull_meV_per_atom": 20, "magnetic_order": "none"}, "notes_on_the_results": {"notes": ["Part of Mo 4d lies far down, among the s bands, which pull its lower mark down to −8.5 eV, so that isn't given as a value.", "The remaining notes are on the crystal's structure and ground state.", "At its size, the gap in r²SCAN+rVV10 is typically 20 to 40% too narrow, by our tests, and can be under half the real one."]}, "run_times": {"this_property": ["Our DFT code, r²SCAN+rVV10 single point with density of states (9 atoms, 363 k-points, 1,200-point k-mesh for the density of states): 20 s on 16 vCPUs (AMD EPYC)."]}}